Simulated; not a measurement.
{"formula": "In2GaCl3", "space_group": "P-1", "property": "refractive index and optical absorption", "method": {"name": "r²SCAN+rVV10 by independent particles, moved to HSE06's gap, without excitons, local fields, phonons or spin–orbit coupling", "program": "dft", "known_error": "In our tests on 54 crystals with direct gaps over 1.2 eV, it missed the refractive index measured below the gap by 3% on average, while Abbe numbers were about a quarter too high, and absorption near the edge was often only half the measured."}, "notes": ["The onsets share the error of HSE06's gap. In our tests on 31 oxides and halides of Zn, Cd, Ga, In, Ge, Sn or Sb, HSE06's gap was nearly always narrower than the measured one, by 0.55 eV on average.", "Coordinates of k are in the reciprocal axes of the conventional cell.", "The remaining notes are on the crystal's structure and ground state.", "The gap of a halide in r²SCAN+rVV10 is typically 25 to 35% too narrow, by our tests."], "caution": "Some of these results are doubtful; see the notes after them.", "values": {"refractive_index_at_long_wavelengths": 2.51, "electronic_permittivity": 6.31, "refractive_index_at_589_nm": 2.84, "refractive_index_at_589_nm_by_polarisation": {"at 45° from a": 2.57, "at 38° from b": 2.83, "another way at 45° from a": 3.1}, "birefringence_at_long_wavelengths": 0.278, "birefringence_at_589_nm": 0.532, "abbe_number": null, "onset_of_direct_absorption_at_1_per_μm_eV": 2.02, "onset_above_band_gap_eV": 0.39, "onset_of_direct_absorption_at_10_per_μm_eV": 2.82, "direct_absorption_at_589_nm_per_μm": 1.6, "efficiency_of_an_ideal_solar_cell_0.5_μm_thick_by_direct_absorption_percent": 19.8}, "structure": {"cell": {"a": 6.06, "b": 7.613, "c": 7.67, "alpha": 100.92, "beta": 103.9, "gamma": 103.43}, "sites": [["In", "2i", 0.0898, 0.3146, 0.0288], ["In", "2i", 0.2598, 0.3371, 0.6455], ["Ga", "2i", 0.4214, 0.9506, 0.6869], ["Cl", "2i", 0.1229, 0.0711, 0.2607], ["Cl", "2i", 0.2565, 0.6029, 0.4185], ["Cl", "2i", 0.3901, 0.7523, 0.9186]], "relaxed_in": "r²SCAN+rVV10", "starting_structure": "a calculated one from the Alexandria database"}, "ground_state": {"method": "r²SCAN+rVV10", "program": "dft", "energy_above_hull_meV_per_atom": 76, "magnetic_order": "none"}, "notes_on_the_results": {"notes": ["Every transition is moved up by 0.33 eV, which makes the least direct gap 1.74 eV, as in HSE06. The band gap in HSE06 is 1.62 eV, and without phonons nothing is absorbed between the two.", "The transition across r²SCAN+rVV10's least direct gap, at a point near k = (−0.54, 0.24, 0.24), is weak: its Kane energy 2|p|²/m is 0.37 eV, as a mean over polarisations. The first transition at that point whose mean Kane energy is 1 eV or more lies 1.03 eV higher.", "Some polarisation reaches 1 per μm at 1.77 eV, and at 2.63 eV all of them do, a spread of 0.85 eV. The first polarisation lies at 34° from b and the last at 44° from a, 86° apart.", "Up to 9 eV, the mean ε₂, smoothed by 0.1 eV, has peaks of 11 at 4.0 eV and 7.6 at 6.1 eV.", "Light of 589 nm lies above the direct gap, so the index there is the real part of a complex one, which we haven't tested and which can change fast with the wavelength. The mean index rises by 0.2742 from 656 to 486 nm, for an Abbe number of 6.7, which doesn't count, since the crystal absorbs at or near those wavelengths.", "Sunlight (AM1.5G) offers 24.8 mA/cm² above the band gap of 1.62 eV, of which a film 500 nm thick on a mirror, with no reflection at its front, absorbs 16.4 by direct transitions. With only the radiative loss of a perfect absorber with that gap, a film's efficiency would be 19.8%."]}, "run_times": {"this_property": ["HSE06 single point with band energies (12 atoms, 60 k-points, bands at 5 k-points): 27 s on 32 vCPUs (Intel Xeon).", "r²SCAN+rVV10 single point with independent-particle optics (12 atoms, 60 k-points, 119 bands, k·p interpolation between the k-points): 25 s on 16 vCPUs (Intel Xeon).", "r²SCAN+rVV10 single point with independent-particle optics (12 atoms, 60 k-points, 1 k-point for the optics, 19 empty bands): 26 s on 16 vCPUs (Intel Xeon).", "Together these used 28 vCPU-minutes."]}}